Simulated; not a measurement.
{"formula": "Tb2FeSi2", "space_group": "C2/m", "property": "optical response and colour of a metal", "method": {"name": "r²SCAN", "program": "our DFT code", "known_error": "In our tests on 21 metals, its reflectance near 633 nm missed the measured one by 4 percentage points in the median, but by 19 to 28 in copper, TiN and AuAl₂, and in an earlier test by 38 in VN."}, "notes": ["The spectrum is that of independent particles, without local fields or spin–orbit coupling. The free electrons' damping isn't calculated, but taken as 0.1 eV. The transitions between bands are smeared by 0.1 eV, and their lifetimes, which would smooth peaks and dips, are left out.", "A reflectance is a flat surface's at normal incidence, and the colour is that of its mirror reflection in daylight. They and ε are means over polarisations. The film is free-standing and has that mean ε, and the sunlight is AM1.5G. The sphere is far smaller than the wavelength, and a value for a range is a mean over photon energy.", "These are the figures of the magnetic order that is given, and can change much with that order. The plasma energy and colour can be far off if the moments are false. Its magnetic order, with its orbitals, has less symmetry than the structure, and so adds to any difference between polarisations. Domains, or warmth, would average that part out. The 4f electrons of Tb are held in the core, so every transition from or to them is missing.", "The lowest plasmon is taken as the first energy at which ε₁ rises through zero with an ε₂ under 2, or under 5 if that zero is sharp. The strongest peak of energy loss can lie far higher. Over 8 eV ε₁ often grazes zero, so the plasmon can be many eV wide, and another zero could have counted. Its energy hasn't been tested against measurement.", "The remaining notes are on the crystal's structure and ground state.", "Tb is calculated as trivalent, with its 4f electrons held in the core, so their moment and levels are left out. Its PAW file is pslibrary's, regenerated with an added f projector that was set by agreement with VASP.", "r²SCAN puts the magnetic metals Cr, Fe and Co too low in energy beside many of their compounds, so one that has been made can seem unstable, most of all where that element is among its competing phases.", "r²SCAN can give a metal moments that are too large, or that the real one lacks, and can choose the wrong order."], "caution": "The crystal's structure or ground state is in some doubt; see the notes after the results.", "structure": {"cell": {"a": 10.576, "b": 4.18, "c": 10.085, "beta": 118.67}, "sites": [["Tb", "4i", -0.0013, 0, 0.1728], ["Tb", "4i", 0.1889, 0, 0.6077], ["Fe", "4i", 0.2743, 0, 0.1316], ["Si", "4i", 0.3498, 0, 0.936], ["Si", "4i", 0.4948, 0, 0.6207]], "relaxed_in": "r²SCAN", "starting_structure": "a measured one from the Crystallography Open Database"}, "values": {"unscreened_plasma_energy_of_free_electrons_eV": 1.28, "least_unscreened_plasma_energy_over_polarisations_eV": 1.04, "polarisation_of_plasmon_and_onset": "in the direction in which the crystal conducts best", "lowest_plasmon_eV": 15.78, "interband_onset_eV": null, "reflectance_percent": {"450 nm": 43, "550 nm": 46, "633 nm": 48, "650 nm": 49}, "permittivity_at_633_nm": {"ε1": 3.7, "ε2": 17}, "interband_ε2": {"0.5 eV": 39, "0.75 eV": 30, "1 eV": 28, "1.25 eV": 25, "1.5 eV": 21, "2 eV": 17, "3 eV": 12, "5 eV": 9.5}, "colour_CIELAB": {"L*": 73, "a*": 1, "b*": 3, "C*": 3}, "sunlight_absorbed_by_an_opaque_piece_percent": 50, "daylight_through_a_10_nm_film_percent": 29, "width_of_hyperbolic_range_eV": 0.0, "absorption_of_a_small_sphere_in_water_um2_per_um3": {"400 to 700 nm": 15, "700 to 1350 nm": 5.1}, "mean_interband_ε2_from_800_to_2500_nm": 28}, "ground_state": {"method": "r²SCAN", "program": "our DFT code", "energy_above_hull_meV_per_atom": 28, "magnetic_order_without_4f_moments": "antiferromagnetic"}, "notes_on_the_results": {"notes": ["The free electrons' plasma energy is 1.28 eV (1.4 at 39° from c, 1.3 at 41° from a and 1.0 at 41° from b). The plasmon is given for light polarised in the direction in which the crystal conducts best. With the transitions between bands, the lowest plasmon lies at 15.78 eV, where that polarisation's ε₁ rises through zero and ε₂, with the free electrons' part, is 0.28.", "For light polarised in the direction in which the crystal conducts best, the ε₂ of the transitions between bands is already over 1 at 0.3 eV, the lowest energy that is looked at, so no onset is given. A clear window, in which it stays under 1 just above the plasmon, is looked for only where the plasmon lies under 5 eV.", "The absorption of a small sphere of it in water has no strong, clear peak between 0.5 and 5 eV, but rises to 49 μm² per μm³ by 5 eV. The sphere's plasmon needs ε₁ near −3.5 and a small ε₂.", "From 4.86 eV to 5.79 eV, ε₁ is negative for one polarisation and positive for another. But to count as hyperbolic it has to be larger in size than ε₂ in both, and no such range is 0.05 eV wide. Within that stretch it comes nearest at 5.44 eV, where ε is −0.85 + 8.5i nearly perpendicular to the bc plane and 0.64 + 9.0i at 4° from b.", "The remaining notes are on the crystal's structure and ground state.", "In its magnetic order, a distortion shifts atoms by up to 0.03 Å, which is averaged out in the structure that is given."]}, "run_times": {"this_property": ["Our DFT code, r²SCAN single point with independent-particle optics (20 atoms, 270 k-points, 173 empty bands, spin-polarised): 2.7 h on 16 vCPUs (AMD EPYC)."]}}